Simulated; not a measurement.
{"formula": "PbReO4Cl", "space_group": "Pmn2_1", "property": "Seebeck coefficient against doping and temperature", "of": {"carriers": "holes"}, "method": {"name": "Boltzmann equation at a constant relaxation time, on HSE06's bands with spin–orbit coupling, as our own script fitted them to its levels and r²SCAN's", "program": "The DFT code and BoltzTraP2 26.3.1", "known_error": "In our only tests with gaps over 1 eV in r²SCAN, on three oxides and TiCoSb, whose gaps reach 2.2 eV, it fell short of all 14 measured coefficients, typically by a third. Our checks add no k-points between the lines that a note describes, so a value can occasionally be off by several times what they show, above all where many bands cross near an edge, as in a supercell."}, "notes": ["Each mass is that of one parabolic band with as many holes and the same conductivity or Seebeck coefficient.", "The values without an axis are for grains of all orientations side by side.", "While one sign of carrier conducts, the coefficient depends on how the relaxation time changes with energy, and not on its length. The second set of values has scattering in proportion to the density of states, which in doped crystals missed measurements by more, nearly always falling short, and sometimes had the wrong sign.", "Doping only moves the Fermi level in the static crystal's bands, which is crude at 10²¹ per cm³. Phonon drag and polarons are left out, and whether the crystal can be so doped or so heated isn't calculated.", "The remaining notes are on the crystal's structure and ground state.", "The gap in r²SCAN is typically 20 to 30% too narrow, by our tests.", "With spin–orbit coupling a gap in r²SCAN is usually too narrow, so it needn't be nearer the real one than the gap without."], "caution": "Some of these results are doubtful; see the notes after them.", "structure": {"cell": {"a": 5.718, "b": 9.446, "c": 4.516}, "sites": [["Pb", "2a", 0, 0.1774, 0], ["Re", "2a", 0, 0.6301, 0.0079], ["O", "2a", 0, 0.4559, 0.8926], ["O", "2a", 0, 0.6291, 0.3868], ["O", "4b", 0.2483, 0.2807, 0.3981], ["Cl", "2a", 0, 0.9632, 0.4337]], "relaxed_in": "r²SCAN", "starting_structure": "a measured one from the Crystallography Open Database"}, "values": {"net_doping_per_cm3": [1e+18, 1e+19, 1e+20, 1e+21], "seebeck_coefficient_microvolt_per_K": {"300 K": [667, 469, 273, 96], "600 K": [742, 544, 346, 155], "900 K": [789, 591, 393, 200]}, "seebeck_coefficient_with_scattering_by_density_of_states_microvolt_per_K": {"300 K": [618, 420, 225, 51], "600 K": [695, 497, 300, 110], "900 K": [750, 552, 354, 164]}, "seebeck_coefficient_by_axis_microvolt_per_K": {"a": {"300 K": [690, 492, 297, 122], "600 K": [770, 571, 374, 181], "900 K": [818, 620, 422, 228]}, "b": {"300 K": [656, 458, 262, 77], "600 K": [715, 516, 318, 118], "900 K": [744, 546, 347, 145]}, "c": {"300 K": [676, 478, 284, 121], "600 K": [789, 590, 394, 211], "900 K": [847, 649, 451, 259]}}, "conductivity_over_relaxation_time_1e18_per_ohm_m_s": {"300 K": [0.0078, 0.078, 0.77, 6.4], "600 K": [0.0055, 0.055, 0.54, 4.6], "900 K": [0.004, 0.04, 0.4, 3.5]}, "conductivity_over_relaxation_time_by_axis_1e18_per_ohm_m_s": {"a": {"300 K": [0.0059, 0.059, 0.59, 5.9], "600 K": [0.0051, 0.051, 0.51, 4.8], "900 K": [0.0043, 0.043, 0.42, 4.0]}, "b": {"300 K": [0.015, 0.15, 1.4, 11], "600 K": [0.009, 0.09, 0.88, 6.8], "900 K": [0.0056, 0.056, 0.54, 4.4]}, "c": {"300 K": [0.0027, 0.027, 0.27, 2.4], "600 K": [0.0024, 0.024, 0.24, 2.2], "900 K": [0.0022, 0.022, 0.22, 2.2]}}, "fermi_level_below_the_valence_band_top_eV": {"300 K": [-0.14, -0.08, -0.02, 0.07], "600 K": [-0.34, -0.22, -0.1, 0.04], "900 K": [-0.56, -0.39, -0.21, -0.01]}, "conductivity_mass_in_electron_masses": {"300 K": [3.6, 3.6, 3.7, 4.4], "600 K": [5.1, 5.1, 5.2, 6.1], "900 K": [7.0, 7.0, 7.1, 8.0]}, "seebeck_mass_in_electron_masses": {"300 K": [3.8, 3.8, 3.8, 3.4], "600 K": [3.4, 3.4, 3.4, 3.2], "900 K": [3.3, 3.3, 3.3, 3.2]}, "highest_power_factor_over_relaxation_time_1e10_W_per_m_K2_s": {"300 K": 7.6, "600 K": 11, "900 K": 14}, "doping_at_that_power_factor_per_cm3": {"300 K": 4e+20, "600 K": 7e+20, "900 K": 1e+21}, "seebeck_coefficient_at_that_power_factor_microvolt_per_K": {"300 K": 166, "600 K": 186, "900 K": 200}, "gap_of_these_bands_eV": 4.18}, "ground_state": {"method": "r²SCAN", "program": "dft", "energy_above_hull_meV_per_atom": 0, "magnetic_order": "none"}, "notes_on_the_results": {"notes": ["The bands are r²SCAN's, corrected by a fit to HSE06's own levels at 38 k-points. Near the edges the fit misses a point that is left out of it by about 2 meV, on average.", "The bands have a gap of 4.18 eV, against a gap of 3.48 eV in r²SCAN with spin–orbit coupling.", "Within 0.3 eV of their top, the valence bands have maxima at Γ (one valley) and at the zone-boundary point k = (0, 0, 0.5) (one valley, in one spin–orbit branch, 0.17 eV lower). Here k is in the reciprocal axes of the conventional cell. Valleys with a barrier of under 15 meV between them count as one. Where the coupling parts the spins, a valley that is named for a point may lie beside it. Where two bands cross, the interpolation can make the crossing look like a valley.", "The sums count the calculated bands' states within 1.2 eV of the band edges, with BoltzTraP2's limit on the Fermi function's argument (fd._FD_XMAX) set to 60. For the second set, our script finds the mean squared velocity at each energy in bins of 0.005 meV, on up to eight randomly shifted k-meshes.", "BoltzTraP2 interpolated the bands from 499 k-points that symmetry leaves distinct, and misses further points near the edges by about 1 meV. The crystal's lattice planes lie up to 9.4 Å apart, so each k-point near a band edge was put on a line of 12 across the zone, at right angles to those planes. As a check, the sums were repeated with lines of half as many, and with a Fourier series that is smoother from one line to the next, each time with other random shifts. That changes the given tables of Seebeck coefficients and conductivities by 1% or less, with a coefficient's size taken as at least 86 μV/K and at most 500.", "The highest power factor is sought among the dopings of 10¹⁷ to 10²¹ per cm³ that give the coefficient the carriers' own sign, and leave the Fermi level within 0.5 eV of the gap. At 900 K it is still rising at one of those limits."]}, "run_times": {"this_property": ["r²SCAN+SOC single point with band energies, 6 runs (14 atoms, 40 k-points): from 11 s (bands at 4 k-points) to 39 s (bands at 91 k-points) on 16 vCPUs (AMD EPYC), summing to 2.4 min.", "Gaussian-process model of a hybrid's correction to the bands, 3 runs: 2 s each on 4 vCPUs (AMD EPYC), summing to 6 s.", "HSE06+SOC single point with band energies, 2 runs (14 atoms, 18 k-points, light settings): 2.1 min (bands at 12 k-points) and 2.9 min (bands at 18 k-points) on 16 vCPUs (AMD EPYC).", "r²SCAN+SOC single point with band energies, 3 runs (14 atoms, 40 k-points): from 44 s to 46 s (both of those: bands at 103 k-points) on 16 vCPUs (Intel Xeon), summing to 2.2 min.", "BoltzTraP2, band interpolation and Boltzmann transport, 3 runs (14 atoms, 28 bands): from 42 s (283 irreducible k-points) to 48 s (499 irreducible k-points) on 4 vCPUs (AMD EPYC), summing to 2.3 min.", "BoltzTraP2, band interpolation and search for valleys (14 atoms, 28 bands, 197 irreducible k-points): 4 s on 4 vCPUs (AMD EPYC).", "Together these used 2.8 vCPU-hours."]}}